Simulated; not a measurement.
{"material": "amorphous SiO₂/largely crystalline HfO₂ with an oxide layer of 75% Na and 25% Ti", "family": "dipole layers between amorphous silica and largely crystalline hafnia", "design": {"dopant": "Ti", "codopant": "Na", "share": 75}, "added_cations_1e14_per_cm2": {"Na": 5.44, "Ti": 1.81}, "method": "Learned potentials made this structure. NEP89 quenched the two films, and PET-MAD relaxed them, and then, with every mass set to 25 u, melted the middle of the stack at 5000 K, held it at 3200 K for 4.5 ps, cooled it to 1400 K in 9 ps and then to 100 K, and relaxed it. r²SCAN at 500 eV (PAW, Γ point, dipole correction) then relaxed it for up to 12 steps, towards 0.12 eV/Å. Atoms tagged 0 stayed where the potentials put them, and those tagged 2 moved as one body. The undoped stacks' and crystalline oxides' values were calculated beforehand in the DFT code, with the same PAW files. A threshold shift is the vacuum step of a blank, which is the same stack with a layer of HfO₂, less this stack's.", "check_against_measurements": "This method missed its check: for six elements, differences between mean shifts were 0.32 V off, where 0.25 was allowed and predicting no change gives 0.44. That supports a large change's direction, and not its size. The other quantities are unchecked. No measured shift was compared for Na. Measured with Ti alone, in other stacks: about +0.25 V for 1 nm of its oxide (Maeng et al., Applied Physics Letters 96, 082905, 2010).", "limits": "There is no silicon channel, gate metal or fixed charge, and the layer was put at the interface by hand. The potentials have no explicit long-range electrostatics. PET-MAD's energies favour large dipoles more than r²SCAN's do, so it probably exaggerates differences between layers. The slab's free faces can set its gap. The melt's height is fixed by an assumed volume for each oxide, which the added thickness mostly repeats.", "note": "This is one small glass. Its step scatters from glass to glass by 0.6 to 1.2 V, depending on the layer, so only the mean of many is a prediction. A state's shares are as the DFT code divides it among the atoms, and another division would give other shares.", "zero_of_the_shifts": "The blank only adds HfO₂ to HfO₂, which should shift nothing, yet its vacuum step lies 0.26 ± 0.05 V from that of the stack with no layer, for an unknown cause. So the zero of these shifts is unsure by about that much, and those from the blank were mostly more negative than the measured ones.", "threshold_shift_of_all_cells_V": {"mean": -1.309, "standard_error": 0.075, "cells": 128, "mean_from_the_stack_with_no_layer": -1.045}, "r2SCAN": {"vacuum_step_hafnia_less_silica_eV": -0.265, "slab_gap_eV": 2.976, "highest_filled_state_shares": {"Si": 0.0, "O": 0.95, "Hf": 0.05, "Na": 0.0, "Ti": 0.0}, "lowest_empty_state_shares": {"Si": 0.01, "O": 0.21, "Hf": 0.02, "Na": 0.01, "Ti": 0.75}, "threshold_shift_V": -1.827, "largest_force_left_eV_per_angstrom": 0.051, "dopants": {"Na": {"effective_coordination_number": 4.23, "oxygen_bond_angstrom": 2.345, "share_of_its_oxygens_on_Si": 0.68, "share_of_its_oxygens_on_Hf": 0.59}, "Ti": {"effective_coordination_number": 4.42, "oxygen_bond_angstrom": 1.88, "share_of_its_oxygens_on_Si": 0.67, "share_of_its_oxygens_on_Hf": 0.56}}, "Si_O_Si_bridges": 40, "oxygens_on_one_Si": 16, "O_O_bonds": 0}, "structure_from_the_learned_potentials": {"cell_angstrom": [10.5, 10.5, 28.0], "elements": "Si O Si Si Si O O O O Si O O Si O O O O O Si O O Si O O Si Si O Si O Si O O O O Si O O Si O Si O O O Si Si O Si Si Si O Si O O O Si O O O O O O O O Si O O O O O Si O O O Hf Hf Hf Hf Hf Hf O Hf O Hf O O O O O Hf Hf O O O O Hf O O O Hf O O O O O Hf O O O O Hf Hf Hf Hf O O O O O O O O Hf O Hf O O O Hf O O O O Hf O O O O Hf O Hf O O Hf O Na O Na O Na Ti Na O O O Ti O Na O Na", "tags": "111101100011101111100011001001100010010001111001001111000110010000110111121221211111212122211222211112121211212212112211112112211122112222221222111111111111111", "positions_angstrom": [[8.888, 8.508, 11.97], [8.732, 7.025, 12.727], [4.968, 9.838, 9.08], [2.68, 7.851, 9.241], [8.864, 7.868, 6.25], [9.855, 2.414, 11.958], [2.414, 0.4, 11.547], [5.533, 2.681, 6.588], [7.373, 4.471, 5.948], [2.384, 2.802, 8.804], [3.466, 8.425, 13.157], [9.21, 4.119, 10.158], [5.169, 5.627, 11.659], [10.433, 10.126, 8.479], [5.0, 0.081, 10.51], [9.123, 1.437, 9.692], [8.382, 8.402, 10.388], [3.394, 1.91, 9.644], [7.506, 7.74, 9.198], [9.747, 3.645, 5.299], [7.304, 3.575, 8.392], [9.928, 2.061, 5.679], [6.118, 6.863, 12.063], [7.756, 9.248, 12.908], [4.35, 5.27, 8.708], [6.373, 3.944, 7.098], [3.45, 9.24, 9.0], [0.784, 9.171, 7.467], [3.167, 4.187, 8.589], [2.629, 7.232, 12.373], [2.219, 7.711, 10.799], [6.188, 0.344, 5.569], [8.029, 0.079, 7.414], [1.421, 7.861, 8.152], [9.972, 2.683, 10.329], [2.064, 2.247, 7.34], [4.922, 0.519, 7.922], [5.716, 2.728, 12.604], [10.311, 8.581, 6.33], [8.949, 4.845, 6.081], [3.718, 6.763, 8.787], [9.789, 9.997, 15.167], [1.458, 1.162, 15.077], [8.378, 4.726, 8.904], [3.718, 1.026, 10.984], [1.906, 10.106, 6.783], [2.13, 1.106, 6.207], [8.486, 2.394, 12.926], [5.07, 1.144, 6.422], [5.334, 5.141, 7.439], [4.314, 8.878, 14.487], [3.988, 7.84, 15.692], [4.412, 2.045, 12.061], [7.61, 6.084, 9.393], [7.746, 10.481, 5.809], [3.649, 1.097, 5.623], [9.071, 6.394, 5.576], [5.147, 5.11, 10.115], [5.656, 4.342, 12.528], [9.815, 1.931, 7.308], [0.899, 1.515, 5.208], [5.814, 2.572, 14.256], [9.45, 4.824, 7.638], [9.256, 0.728, 8.247], [8.181, 7.773, 7.736], [7.981, 8.925, 5.369], [3.665, 5.974, 12.13], [7.149, 2.283, 11.977], [8.751, 1.072, 5.092], [0.672, 10.469, 15.828], [6.1, 8.617, 9.039], [0.961, 2.851, 9.697], [1.71, 1.034, 19.334], [6.985, 9.089, 22.479], [5.159, 7.255, 17.388], [8.735, 6.505, 21.38], [5.232, 1.254, 21.378], [3.64, 4.766, 18.857], [5.232, 6.503, 21.381], [8.886, 3.905, 18.617], [7.083, 4.754, 18.719], [0.293, 0.919, 17.154], [7.82, 9.971, 14.836], [1.428, 9.07, 16.165], [1.731, 10.384, 22.849], [1.988, 3.654, 18.54], [10.488, 5.097, 20.901], [1.747, 6.247, 19.2], [10.484, 9.092, 22.48], [1.732, 6.504, 21.385], [10.48, 10.346, 20.896], [3.405, 1.024, 17.238], [3.503, 3.102, 15.784], [3.481, 10.341, 20.894], [10.484, 3.84, 22.482], [6.984, 2.367, 21.09], [1.731, 2.69, 22.905], [5.185, 6.297, 19.232], [8.527, 7.449, 17.432], [5.316, 3.733, 18.687], [1.447, 9.041, 18.846], [8.734, 7.941, 22.907], [7.057, 3.625, 16.454], [5.232, 10.382, 22.85], [7.042, 10.419, 18.571], [10.484, 7.622, 21.09], [0.011, 6.658, 17.239], [6.717, 0.51, 16.493], [8.731, 10.383, 22.854], [3.312, 10.342, 18.847], [8.734, 1.254, 21.38], [3.484, 9.09, 22.478], [10.456, 10.42, 18.88], [1.733, 7.944, 22.908], [4.224, 10.492, 14.788], [8.171, 7.978, 15.414], [6.985, 10.34, 20.894], [3.482, 7.616, 21.092], [6.605, 8.575, 17.965], [8.641, 6.396, 19.202], [3.786, 8.521, 18.195], [4.804, 1.499, 15.869], [10.483, 2.374, 21.087], [1.843, 2.512, 16.734], [3.432, 5.972, 17.228], [6.984, 7.616, 21.091], [8.73, 5.132, 22.852], [1.949, 7.597, 17.566], [9.009, 9.269, 18.074], [8.668, 1.01, 19.226], [5.233, 2.69, 22.904], [3.479, 5.089, 20.898], [0.148, 4.884, 18.452], [5.249, 0.606, 19.175], [6.981, 5.09, 20.896], [3.482, 2.367, 21.091], [5.231, 5.131, 22.854], [3.482, 3.838, 22.482], [8.735, 2.691, 22.907], [1.73, 1.256, 21.376], [0.387, 3.87, 16.662], [5.234, 7.941, 22.905], [6.983, 3.838, 22.48], [1.733, 5.133, 22.861], [0.968, 9.737, 10.517], [6.461, 5.879, 14.62], [8.988, 2.466, 16.842], [8.446, 3.816, 13.748], [10.146, 5.276, 12.68], [6.92, 4.124, 14.827], [0.05, 7.939, 14.366], [10.292, 9.166, 12.169], [6.918, 6.13, 17.233], [1.463, 6.62, 13.248], [7.063, 7.304, 13.634], [5.946, 8.727, 14.367], [3.146, 5.419, 14.874], [8.416, 1.242, 14.01], [0.808, 0.619, 12.985]]}, "structure_after_r2SCAN": {"cell_angstrom": [10.5, 10.5, 28.0], "elements": "Si O Si Si Si O O O O Si O O Si O O O O O Si O O Si O O Si Si O Si O Si O O O O Si O O Si O Si O O O Si Si O Si Si Si O Si O O O Si O O O O O O O O Si O O O O O Si O O O Hf Hf Hf Hf Hf Hf O Hf O Hf O O O O O Hf Hf O O O O Hf O O O Hf O O O O O Hf O O O O Hf Hf Hf Hf O O O O O O O O Hf O Hf O O O Hf O O O O Hf O O O O Hf O Hf O O Hf O Na O Na O Na Ti Na O O O Ti O Na O Na", "tags": "111101100011101111100011001001100010010001111001001111000110010000110111121221211111212122211222211112121211212212112211112112211122112222221222111111111111111", "positions_angstrom": [[8.977, 8.57, 11.846], [8.753, 7.11, 12.624], [4.97, 9.84, 9.081], [2.679, 7.844, 9.223], [8.864, 7.868, 6.25], [9.878, 2.463, 11.945], [2.479, 0.452, 11.593], [5.533, 2.681, 6.588], [7.373, 4.471, 5.948], [2.384, 2.802, 8.804], [3.422, 8.512, 12.978], [9.212, 4.137, 10.145], [5.208, 5.696, 11.6], [10.433, 10.126, 8.479], [5.021, 0.094, 10.503], [9.126, 1.452, 9.686], [8.422, 8.446, 10.293], [3.378, 1.852, 9.578], [7.493, 7.744, 9.186], [9.747, 3.645, 5.299], [7.304, 3.575, 8.392], [9.928, 2.061, 5.679], [6.145, 6.967, 11.853], [7.885, 9.395, 12.738], [4.35, 5.27, 8.708], [6.373, 3.944, 7.098], [3.445, 9.243, 9.016], [0.784, 9.171, 7.467], [3.167, 4.187, 8.589], [2.624, 7.246, 12.31], [2.183, 7.674, 10.749], [6.188, 0.344, 5.569], [8.029, 0.079, 7.414], [1.421, 7.861, 8.152], [9.975, 2.706, 10.314], [2.064, 2.247, 7.34], [4.922, 0.519, 7.922], [5.755, 2.801, 12.494], [10.311, 8.581, 6.33], [8.949, 4.845, 6.081], [3.718, 6.763, 8.787], [9.75, 9.95, 14.864], [1.371, 1.171, 14.844], [8.371, 4.735, 8.898], [3.752, 1.061, 10.958], [1.906, 10.106, 6.783], [2.13, 1.106, 6.207], [8.498, 2.496, 12.894], [5.07, 1.144, 6.422], [5.334, 5.141, 7.439], [4.326, 9.016, 14.244], [4.148, 7.929, 15.417], [4.448, 2.199, 11.889], [7.6, 6.088, 9.378], [7.746, 10.481, 5.809], [3.649, 1.097, 5.623], [9.071, 6.394, 5.576], [5.151, 5.09, 10.093], [5.758, 4.423, 12.464], [9.815, 1.931, 7.308], [0.899, 1.515, 5.208], [5.778, 2.633, 14.132], [9.45, 4.824, 7.638], [9.256, 0.728, 8.247], [8.181, 7.773, 7.736], [7.981, 8.925, 5.369], [3.71, 6.013, 12.112], [7.192, 2.319, 11.909], [8.751, 1.072, 5.092], [0.587, 10.468, 15.582], [6.088, 8.617, 9.017], [0.967, 2.864, 9.693], [1.502, 1.039, 19.063], [6.772, 9.046, 22.215], [4.98, 7.3, 17.174], [8.522, 6.462, 21.116], [5.02, 1.21, 21.114], [3.432, 4.781, 18.577], [5.02, 6.459, 21.118], [8.673, 3.898, 18.353], [6.863, 4.744, 18.434], [0.133, 0.916, 16.88], [7.766, 10.078, 14.662], [1.364, 9.087, 15.955], [1.519, 10.341, 22.585], [1.78, 3.668, 18.272], [10.275, 5.053, 20.637], [1.528, 6.22, 18.956], [10.272, 9.048, 22.216], [1.52, 6.46, 21.121], [10.268, 10.302, 20.632], [3.23, 1.079, 17.008], [3.352, 3.171, 15.566], [3.269, 10.298, 20.63], [10.271, 3.796, 22.218], [6.772, 2.323, 20.826], [1.519, 2.647, 22.642], [4.981, 6.255, 18.982], [8.329, 7.469, 17.224], [5.087, 3.722, 18.346], [1.224, 9.039, 18.638], [8.522, 7.897, 22.643], [6.9, 3.72, 16.273], [5.02, 10.338, 22.587], [6.852, 10.437, 18.343], [10.272, 7.579, 20.826], [-0.195, 6.671, 16.973], [6.588, 0.575, 16.308], [8.519, 10.339, 22.591], [3.106, 10.355, 18.588], [8.522, 1.211, 21.116], [3.271, 9.046, 22.214], [10.259, 10.442, 18.618], [1.521, 7.9, 22.645], [4.162, 10.602, 14.602], [7.999, 8.054, 15.212], [6.773, 10.296, 20.63], [3.27, 7.572, 20.829], [6.433, 8.582, 17.79], [8.462, 6.38, 18.942], [3.57, 8.538, 17.942], [4.681, 1.604, 15.726], [10.27, 2.33, 20.823], [1.667, 2.541, 16.472], [3.223, 6.044, 16.962], [6.772, 7.573, 20.827], [8.518, 5.088, 22.588], [1.717, 7.59, 17.391], [8.827, 9.316, 17.75], [8.481, 1.01, 18.981], [5.021, 2.646, 22.64], [3.267, 5.046, 20.634], [-0.075, 4.87, 18.18], [5.045, 0.611, 18.918], [6.768, 5.047, 20.632], [3.27, 2.323, 20.827], [5.019, 5.088, 22.59], [3.27, 3.795, 22.218], [8.522, 2.647, 22.644], [1.518, 1.212, 21.112], [0.175, 3.868, 16.387], [5.021, 7.898, 22.641], [6.771, 3.794, 22.216], [1.521, 5.09, 22.597], [1.134, 9.824, 10.424], [6.41, 6.014, 14.41], [8.778, 2.444, 16.558], [8.409, 3.954, 13.634], [10.137, 5.327, 12.626], [6.827, 4.261, 14.645], [0.002, 7.883, 14.262], [10.416, 9.147, 11.988], [6.729, 6.169, 16.992], [1.482, 6.602, 13.195], [7.061, 7.447, 13.472], [5.939, 8.966, 13.96], [3.076, 5.401, 14.672], [8.421, 1.41, 14.044], [0.724, 0.621, 12.826]]}, "run_times": ["melt and quench of 2 cells with the learned potential PET-MAD, 64 runs (159 atoms): 2,550 to 6,234 s each on 4 vCPUs (AMD EPYC, Intel Xeon).", "r²SCAN relaxation, 128 runs (159 atoms): 99 to 938 s each on 16 vCPUs (AMD EPYC, Intel Xeon).", "HSE06 single point, 4 runs (159 atoms): 542 to 815 s each on 16 vCPUs (AMD EPYC, Intel Xeon)."]}